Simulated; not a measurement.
{"formula": "Ni3Au2Al2", "space_group": "R-3m", "property": "Mössbauer parameters", "of": {"nucleus": "197Au"}, "method": {"name": "r²SCAN", "program": "dft", "known_error": "Those of linear gold(I) were 11 to 38% too small, and those of square-planar gold(III) up to 1.9 mm/s off, most of all where the measured one is near zero."}, "notes": ["Spin–orbit coupling is left out, which can move the gradients at and beside Au. In our tests it moved some heavy elements' by next to nothing, and Bi's in Bi₂Se₃ by over half."], "values": {"sites": {"Au": {"isomer_shift_mm_per_s": null, "quadrupole_splitting_mm_per_s": -1.15, "Vzz_1e21_V_per_m2": -10.9, "asymmetry": 0, "Vzz_axis": "along c (towards a neighbouring Ni)"}}}, "structure": {"cell": {"a": 4.066, "c": 20.228}, "sites": [["Ni", "3a", 0, 0, 0], ["Ni", "6c", 0, 0, 0.2646], ["Au", "6c", 0, 0, 0.1285], ["Al", "6c", 0, 0, 0.3846]], "relaxed_in": "r²SCAN", "starting_structure": "a calculated one from the Alexandria database"}, "ground_state": {"method": "r²SCAN", "program": "dft", "energy_above_hull_meV_per_atom": 99, "magnetic_order": "none"}, "notes_on_the_results": {"notes": ["The parameters are for atoms at rest. Velocities are for the γ ray of 77.3 keV. The splitting has the sign of eQVzz, for the ground level's tabulated quadrupole moment Q of +547 mb (Stone, IAEA, INDC(NDS)-0833, 2021).", "At Au the isomer shift comes out as +2.04 mm/s.", "By Löwdin's projections in the DFT code, Au's d orbitals hold 9.65 electrons, and dxy + dx²−y² − (dxz + dyz)/2 − dz² is +0.03, with z along the axis of Vzz. These counts move charge from anions to cations, so they compare only between sites with like neighbours, and to about 0.03 electron. A positive imbalance makes Vzz more positive, but uneven p orbitals, which aren't counted, often outweigh it.", "The isomer shift is against a source in Pt, from the density at the nucleus by a straight line that is fitted to the measured shifts of 12 sites. It misses those by nearly a fifth of their range, so the shift isn't given as a value."]}, "run_times": {"this_property": ["r²SCAN single point with electric field gradients (7 atoms, 4,000 k-points): 1.8 min on 4 vCPUs (Intel Xeon).", "r²SCAN single point with electric field gradients on a coarser k-mesh as a check (7 atoms, 2,048 k-points): 65 s on 4 vCPUs (Intel Xeon).", "r²SCAN single point (7 atoms, 864 k-points): 20 s on 4 vCPUs (AMD EPYC).", "Together these used 13 vCPU-minutes."]}}